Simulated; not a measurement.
{"formula": "Ba2RhHfO6", "space_group": "Fm-3m", "property": "magnetic ground state among collinear orders", "method": {"name": "r²SCAN", "program": "dft", "known_error": "On oxides and halides that come out as metals without a U in our tests, it told rightly whether a magnet has a net moment or is an antiferromagnet in 25 of 44, and gave moments to 32 of 38 that have no magnetic order. Its competing phases and elements may have used any of our builds. Put on one zero, their energies agreed within 0.13 meV per atom in nine of ten, but about one magnetic run in fifty ended in another state."}, "notes": ["The moments are spins alone, and a site's is that within a sphere whose radius is about 0.4 of its atom's shortest bond. That holds only a third to three quarters of a 4d or 5d ion's spin.", "The values with spin–orbit coupling rest on a further run, with no atom moved and the spins started along c. All the others leave it out.", "Without a U, r²SCAN can turn an insulating oxide or halide with moments into a metal.", "The magnetic orders were compared without spin–orbit coupling, which is strong on Rh, and can change which is lowest.", "r²SCAN can give a metal moments that are too large, or that the real one lacks, and can choose the wrong order."], "caution": "Some of these results are doubtful; see the notes after them.", "values": {"magnetic_order": "ferromagnetic", "kind_of_order_is_decided_in_this_method": true, "net_moment_μB_per_formula_unit": 1.0, "magnetisation_T": 0.086, "site_moments_μB": {"Rh": 0.49, "O": 0.07}, "spin_polarisation_at_fermi_level_percent": -100, "whole_band_gap_of_the_insulating_spin_eV": 2.2, "with_spin_orbit": {"sizes_of_spin_moments_μB": {"Rh": 0.48}, "net_spin_moment_μB_per_formula_unit": 0.98}, "without_it_on_the_same_k_points": {"sizes_of_spin_moments_μB": {"Rh": 0.49}, "net_spin_moment_μB_per_formula_unit": 1.0}, "list_of_orders": [{"order": "parallel spins", "energy_meV_per_magnetic_atom": 0}, {"order": "spins opposed in 1/4 of the Rh–Rh pairs at 5.77 Å", "energy_meV_per_magnetic_atom": 19.1}, {"order": "spins opposed in half of the Rh–Rh pairs at 5.77 Å", "energy_meV_per_magnetic_atom": 34}, {"order": "spins opposed in 2/3 of the Rh–Rh pairs at 5.77 Å (0.2 μB on Rh)", "energy_meV_per_magnetic_atom": 49}]}, "structure": {"cell": {"a": 8.162}, "sites": [["Ba", "8c", 0.25, 0.25, 0.25], ["Rh", "4a", 0, 0, 0], ["Hf", "4b", 0.5, 0.5, 0.5], ["O", "24e", 0.2462, 0, 0]], "relaxed_in": "r²SCAN", "starting_structure": "a calculated one from the Alexandria database"}, "ground_state": {"method": "r²SCAN", "program": "dft", "energy_above_hull_meV_per_atom": 12}, "notes_on_the_results": {"notes": ["By their coarse meshes of k-points, the list's energies can be several meV off.", "The polarisation is averaged over about 0.1 eV, and is negative since it favours the minority spin.", "This is the lowest state found from 15 collinear starts. The list's distances and energies, per Rh, are from rougher runs with fewer k-points, on the structure relaxed from parallel spins. With the two compared states relaxed and with the full k-points, the best other state of short period (spins opposed in half of the pairs at 5.77 Å) lies 32 meV per Rh higher. An order that turns over less often, as with two layers up and two down, or unevenly, as with one spin in four, lies closer to parallel spins, at +17.5 meV per Rh with the full k-points, but isn't counted as the best other state. The list leaves out the state without moments, which lies at +61.", "The Rh ions lie on a symmetry axis and, by a rough count from the net moment, may have their d level partly filled. Uniform strains that split it led to no clearly lower state, but no run started from a Jahn–Teller distortion that alternates from ion to ion. So r²SCAN could have missed a gap that needs such a distortion, or an order of the orbitals or charges.", "It is a half-metal, with its gap in the majority spin."]}}